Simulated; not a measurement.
{"formula": "KBiCuBr6", "space_group": "C2", "property": "relaxed structure and formation energy", "method": {"name": "r²SCAN+U+rVV10 (U = 3 eV on Cu)", "program": "dft", "known_error": "On oxides, oxysalts and halides of mono- and divalent Cu in our tests, each left out of the fit of its elements' energies, it missed measured formation enthalpies by 0.02 eV per atom on average. Its competing phases and elements may have used any of our builds. Put on one zero, their energies agreed within 0.13 meV per atom in nine of ten, but about one magnetic run in fifty ended in another state."}, "notes": ["A learned potential took the relaxation's first steps, and DFT finished it. No distortion of lower symmetry was looked for, except any that an order of spins or orbitals brings, so the crystal may be unstable against one.", "The values with spin–orbit coupling rest on a further run, with no atom moved and the spins started along c. All the others leave it out. In our tests on four compounds of Pb, formation energies lay 0.12 eV per atom below measured enthalpies on average without the coupling, and 0.03 below with it.", "The hull is built from a list of measured and predicted phases of these elements, in the same method. Most of those were relaxed by a learned potential and then loosely by DFT, which in a few left the potential's cell as it was.", "The energies of the metals with a U, and of O₂, F₂ and Cl₂, each have a shift that is fitted to measured formation enthalpies.", "A label such as Br1 counts that element's sites, in the structure's order.", "Our list of phases has no other structure of this formula, so none was compared.", "Its gap is called direct or indirect in the zone of the magnetic cell, which is twice as large as the crystal's primitive cell and folds its bands.", "In our tests on five chlorides and bromides, the gap in r²SCAN with a U was up to 1.5 eV too narrow.", "r²SCAN+U+rVV10 can choose the wrong magnetic order, or give one to a crystal that really has none.", "Where Cu is beyond divalent, the gap and the moments can be false: r²SCAN with a U gave both to LaCuO₃, whose films are paramagnetic metals (Wang et al., arXiv:2504.07369, 2025)."], "caution": "Some of these results are doubtful; see the notes after them.", "values": {"formation_energy_eV_per_atom": -0.92, "energy_above_hull_meV_per_atom": 55, "band_gap_eV": 0.93, "gap_is_direct": false, "least_direct_gap_eV": 1.0, "density_g_per_cm3": 4.38, "volume_Å3_per_atom": 33.29, "magnetic_order": "antiferromagnetic", "kind_of_order_is_decided_in_this_method": false, "net_moment_μB_per_formula_unit": 0.0, "formation_energy_with_spin_orbit_eV_per_atom": -0.877, "band_gap_with_spin_orbit_eV": 0.85, "dimensions_of_bonding": 3, "is_polar": true, "nearest_neighbours_Å": {"Cu–Br": 2.45, "Bi–Br": 2.77, "K–Br": 3.23}, "neighbours": {"K": "6 Br (4 at 3.23 and 2 at 3.25 Å) [KBr₆ octahedron, angles 79 to 102°]", "Bi": "6 Br (2 at 2.77, 2 at 2.89 and 2 at 2.94 Å) [BiBr₆ octahedron, angles 73 to 106°]", "Cu": "6 Br (2 at 2.45, 2 at 2.47 and 2 at 3.01 Å) [CuBr₆ octahedron, uneven bonds, angles 85 to 99°]", "Br1": "1 Cu at 2.45 Å, 1 Bi at 2.94 Å and 1 K at 3.23 Å", "Br2": "1 Cu at 2.47 Å, 1 Bi at 2.89 Å (Cu–Br–Bi 100°) and 1 K at 3.25 Å", "Br3": "1 Bi at 2.77 Å, 1 Cu at 3.01 Å and 1 K at 3.23 Å"}, "lowest_mixture_of_other_formulas": [{"formula": "K2BiBr5", "space_group": "Pnma", "share_of_atoms": 0.444, "formation_energy_eV_per_atom": -1.449, "structure_is_by_analogy": true}, {"formula": "CuBr2", "space_group": "C2/m", "share_of_atoms": 0.333, "formation_energy_eV_per_atom": -0.451, "structure_is_from": "the Materials Project"}, {"formula": "BiBr3", "space_group": "C2/m", "share_of_atoms": 0.222, "formation_energy_eV_per_atom": -0.814, "structure_is_from": "the Materials Project"}], "energy_above_that_mixture_meV_per_atom": 55}, "structure": {"cell": {"a": 7.357, "b": 11.792, "c": 6.934, "beta": 94.94}, "sites": [["K", "2a", 0, 0, 0], ["Bi", "2b", 0, 0.664, 0.5], ["Cu", "2b", 0, 0.319, 0.5], ["Br", "4c", 0.125, 0.4638, 0.7277], ["Br", "4c", 0.1697, 0.1729, 0.6976], ["Br", "4c", 0.1943, 0.8058, 0.7605]], "relaxed_in": "r²SCAN+U+rVV10 (U = 3 eV on Cu)", "before_relaxation": {"source": "a calculated one from the Alexandria database", "space_group": "C2", "cell": {"a": 7.615, "b": 11.938, "c": 7.337, "beta": 96.23}, "sites": [["K", "2a", 0, 0, 0], ["Bi", "2b", 0, 0.6651, 0.5], ["Cu", "2b", 0, 0.319, 0.5], ["Br", "4c", 0.117, 0.4629, 0.7204], ["Br", "4c", 0.1748, 0.1742, 0.6814], ["Br", "4c", 0.185, 0.8037, 0.758]]}}, "notes_on_the_results": {"notes": ["The lowest orders that were compared lie within 1 meV per magnetic atom of each other, so in this method the crystal would order only below about 10 K, if at all, unless other pairs of spins couple more strongly.", "Through its 6 Br, Bi shares edges with 3 Cu. Through its 6 Br, Cu shares edges with 3 Bi. That count leaves out K.", "The formation energy is relative to bcc K, rhombohedral Bi, Cu's fitted energy and solid Br₂.", "The magnetic order is undecided, since the lowest states are too close to rank with confidence.", "The gap depends on the order: in r²SCAN+U+rVV10 and on the same k-points, another state, with a net moment of 1.0 μB per formula unit, has a gap that is 0.09 eV narrower.", "Occupations of the d shells' natural orbitals, out of 1 for each spin, with U = 3 eV on Cu: Cu, majority 1.00 × 5 and minority 1.00 × 3, 0.99, 0.53.", "The electrons with a U may settle in several states, and this is the lowest that a search found in this cell."]}, "run_times": {"relaxation_and_ground_state": ["The learned potential PET-MAD, first guess at the structure, which DFT may not use (9 atoms): 13 s on 4 vCPUs (AMD EPYC).", "r²SCAN+U+rVV10 single point, 5 runs: from 7 s (9 atoms, 72 k-points, light settings) to 12 s (9 atoms, 36 k-points, spin-polarised) on 4 vCPUs (AMD EPYC), summing to 48 s.", "r²SCAN+U+rVV10 single point, 12 runs (spin-polarised): from 5 s (9 atoms, 72 k-points, light settings) to 28 s (18 atoms, 64 k-points) on 16 vCPUs, summing to 2.0 min.", "r²SCAN+U+rVV10 search for the lowest filling of the orbitals, 2 runs (spin-polarised, light settings): 16 s (9 atoms, 8 k-points) and 21 s (18 atoms, 6 k-points) on 4 vCPUs (AMD EPYC).", "r²SCAN+U+rVV10 relaxation (9 atoms, 60 k-points, spin-polarised, 7 steps): 13 s on 16 vCPUs (AMD EPYC).", "r²SCAN+U+rVV10 single point with band energies, 4 runs (18 atoms, spin-polarised): from 11 s (24 k-points, bands at 15 k-points) to 70 s (64 k-points, bands at 92 k-points) on 16 vCPUs, summing to 2.3 min.", "r²SCAN+U+rVV10+SOC single point with band energies (18 atoms, 24 k-points, bands at 15 k-points): 23 s on 16 vCPUs (AMD EPYC).", "Together these used 85 vCPU-minutes."]}}